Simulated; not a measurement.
{"formula": "Ba2SrGa", "space_group": "Cmcm", "property": "electric field gradients and quadrupole couplings", "method": {"name": "r²SCAN+rVV10", "program": "dft", "known_error": "These runs use the DFT code's usual PAW data, as the ground state did."}, "notes": ["The gradients are for atoms at rest. Vzz is the tensor's principal value of largest size. A coupling is the size of eQVzz/h, for the isotope's tabulated quadrupole moment Q (Stone, IAEA, INDC(NDS)-0833, 2021).", "The gradients are those of the magnetic state, whose order, uneven filling of the orbitals or slight distortion can give a site a gradient or an asymmetry that the structure's symmetry forbids. Where it makes a site's atoms differ, the largest is given. An NQR line leaves out the hyperfine field of that order, which would split it."], "caution": "Some of these results are doubtful; see the notes after them.", "structure": {"cell": {"a": 4.385, "b": 15.247, "c": 11.01}, "sites": [["Ba", "8f", 0, 0.1435, 0.0719], ["Sr", "4c", 0, 0.4214, 0.25], ["Ga", "4c", 0, 0.7622, 0.25]], "relaxed_in": "r²SCAN+rVV10", "starting_structure": "a calculated one from the Alexandria database"}, "values": {"sites": {"Ba": {"Vzz_1e21_V_per_m2": -3.31, "asymmetry": 0.09, "isotope": "137Ba", "quadrupole_coupling_size_MHz": 18.9, "highest_NQR_line_MHz": 9.46}, "Sr": {"Vzz_1e21_V_per_m2": 6.75, "asymmetry": 0.01, "isotope": "87Sr", "quadrupole_coupling_size_MHz": 49.8, "highest_NQR_line_MHz": 8.3}, "Ga": {"Vzz_1e21_V_per_m2": 5.79, "asymmetry": 0.66, "Vzz_axis": "along a", "isotope": "69Ga", "quadrupole_coupling_size_MHz": 23.9, "highest_NQR_line_MHz": 12.8}}}, "ground_state": {"method": "r²SCAN+rVV10", "program": "dft", "energy_above_hull_meV_per_atom": 29, "magnetic_order": "antiferromagnetic"}, "notes_on_the_results": {"notes": ["At Ba and Sr, a coarser mesh of k-points may change the gradient by up to a quarter, or by 0.04 × 10²¹ V/m² where it is small.", "The remaining notes are on the crystal's structure and ground state.", "Only some starts reach its moments, and DFT often gives such a metal moments that the real one lacks, so this one's may not be real."]}, "run_times": {"this_property": ["r²SCAN+rVV10 single point with electric field gradients (16 atoms, 240 k-points, spin-polarised): 92 s on 16 vCPUs (Intel Xeon).", "r²SCAN+rVV10 single point with electric field gradients on a coarser k-mesh as a check (16 atoms, 144 k-points, spin-polarised): 68 s on 16 vCPUs (Intel Xeon).", "Together these used 43 vCPU-minutes."]}}